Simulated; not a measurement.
{"material": "amorphous B₅₂H₂₃N₁₅Si₁₀ at 2.345 g/cm³", "nominal_atomic_percent": {"B": 52.0, "H": 23.0, "N": 15.0, "Si": 10.0}, "how_its_cells_were_made": "Learned potentials (NEPs) cooled 6 melts of about 120 atoms (starting temperature 3000 to 3300 K) at 6.6 to 7.3 K/ps, at the stated density. Of several coolings of each, the amorphous one of lowest energy was annealed by the learned potential PET-MAD. The amorphous ones were 6 from NEP89. VASP, in r²SCAN+rVV10 without spin, then relaxed each glass's atoms at 0 K. Springs hindered gas molecules from forming while it was hot. The density is an input. So fast a quench leaves far more dangling bonds than a real film has, and the composition may really crystallise or unmix.", "cell": "Number 6 of 6. One cell's values scatter about the glass's.", "atoms_in_the_cell": {"B": 61, "H": 27, "N": 18, "Si": 12}, "structure": {"method": "A learned potential's quench, last relaxed in r²SCAN+rVV10 by our DFT code.", "cubic_cell_side_angstrom": 9.667, "positions_angstrom": {"B": [[8.76, 4.43, 6.21], [3.71, 6.25, 8.28], [2.25, 5.54, 1.81], [4.74, 3.23, 5.35], [6.85, 9.35, 5.64], [6.12, 8.39, 7.0], [6.7, 1.87, 0.99], [5.64, 2.89, 2.99], [1.21, 3.62, 9.07], [8.57, 9.3, 6.02], [2.66, 0.4, 6.22], [4.58, 7.15, 4.12], [9.35, 5.41, 4.85], [2.24, 3.23, 3.47], [0.2, 9.56, 2.12], [0.84, 0.9, 4.07], [3.55, 0.33, 4.74], [3.42, 4.78, 7.47], [7.42, 7.66, 8.01], [7.5, 0.86, 8.35], [7.8, 3.95, 1.89], [3.46, 5.88, 4.51], [1.42, 4.7, 0.62], [8.29, 8.96, 8.8], [3.62, 4.7, 5.74], [8.09, 6.73, 5.34], [2.81, 3.21, 5.07], [3.5, 7.4, 9.53], [9.42, 5.32, 0.29], [3.71, 1.81, 5.65], [8.98, 8.22, 7.35], [2.6, 7.65, 8.09], [2.23, 1.79, 2.27], [2.11, 2.35, 6.39], [9.0, 0.35, 7.53], [2.46, 0.34, 3.37], [0.54, 5.56, 1.76], [2.06, 4.22, 6.48], [6.21, 0.48, 7.16], [0.66, 5.17, 6.38], [4.8, 8.88, 4.46], [2.67, 7.16, 1.49], [8.41, 1.54, 2.68], [6.47, 6.35, 2.35], [4.13, 3.44, 8.32], [2.0, 8.24, 0.16], [2.63, 6.49, 3.22], [2.43, 3.36, 7.94], [9.25, 6.91, 4.09], [3.13, 9.15, 7.56], [4.47, 1.21, 1.57], [7.61, 7.89, 6.31], [1.93, 9.4, 4.85], [3.45, 1.82, 3.64], [6.55, 9.05, 8.56], [9.09, 5.62, 3.02], [3.01, 4.78, 3.16], [4.89, 4.18, 6.87], [1.16, 2.44, 4.78], [5.68, 4.18, 0.71], [7.69, 1.03, 6.52]], "H": [[9.34, 9.27, 5.16], [7.74, 2.06, 5.95], [1.5, 3.37, 0.72], [8.75, 8.81, 0.2], [5.93, 6.2, 0.33], [0.13, 3.05, 5.0], [0.67, 8.47, 2.21], [1.11, 1.87, 1.91], [3.77, 3.06, 0.66], [5.94, 4.75, 6.88], [9.39, 6.13, 9.07], [4.15, 4.53, 2.89], [7.26, 6.58, 8.49], [7.73, 4.0, 7.6], [7.62, 7.71, 1.16], [5.38, 1.56, 0.69], [6.19, 4.26, 9.19], [8.68, 3.27, 6.15], [0.88, 7.86, 0.18], [4.91, 6.38, 8.13], [0.13, 0.39, 1.04], [8.1, 7.37, 3.99], [0.16, 3.03, 8.92], [9.4, 4.88, 7.27], [4.65, 7.82, 5.24], [0.31, 7.86, 3.84], [5.08, 7.83, 6.9]], "N": [[7.29, 0.94, 1.98], [5.56, 5.67, 1.12], [9.36, 0.61, 3.25], [4.86, 9.36, 1.69], [8.68, 2.95, 2.65], [6.21, 9.28, 4.26], [8.3, 4.44, 0.54], [3.9, 0.31, 8.58], [7.01, 7.68, 1.97], [7.82, 5.26, 5.43], [5.77, 6.37, 3.73], [4.32, 3.8, 0.16], [4.66, 1.94, 2.83], [5.77, 3.49, 4.3], [7.6, 5.2, 2.77], [7.29, 1.98, 9.3], [6.41, 3.26, 1.68], [3.11, 1.57, 1.07]], "Si": [[1.16, 1.1, 7.63], [1.64, 7.46, 4.87], [6.6, 4.98, 4.21], [3.72, 5.48, 0.52], [7.59, 3.59, 8.99], [6.5, 9.21, 2.58], [0.98, 7.03, 7.12], [0.33, 3.77, 3.36], [2.39, 0.52, 9.57], [4.9, 8.82, 9.6], [4.62, 1.65, 7.52], [3.56, 8.55, 2.67]]}}, "density": {"method": "It's an input.", "g_per_cm3": 2.34}, "pressure": {"method": "The static pressure at that density, in r²SCAN+rVV10 by our DFT code.", "known_error": "It was within 1.5 GPa of VASP's in 19 films. It depends on the quench, and isn't a prediction of a deposited film's stress.", "gpa": 6.4}, "thermal_conductivity": {"method": "Calculated by the harmonic theory of Allen and Feldman, in r²SCAN+rVV10 without spin, by our plane-wave PAW DFT code. That relaxed the cell's atoms again at its volume, to 0.003 eV/Å, and found its force constants by perturbation theory, at 500 eV and the k-point (¼, ¼, ¼). They were interpolated to 4×4×4 wavevectors. The long-ranged forces of the Born charges are left out in this cell, where the filled and empty levels at that k-point, which may be a defect's, lie within 0.5 eV, and the levels there are smeared by 0.05 eV. A mode's diffusivity sums its couplings to the others by the heat flux, and we gave that sum's delta function a Gaussian's standard deviation of 2.1 meV, which is four spacings of the lower half of the modes. The modes have Bose–Einstein statistics, and the structure is frozen at every temperature. Anharmonicity, the long free paths of sound waves, any electrons' heat and a film's interfaces are left out.", "known_error": "It failed its check, and can read far too low. For 17 films of silicon nitride, silicon and carbon at room temperature, it gave a median 0.7 of the measured value, and 0.4 to 1.0 for eight in ten. It told them apart no better than one constant does. Hydrogenated silicon came out at a third of the measured value, and a bulk diamond-like carbon at under a tenth. Three carbon films read 0.8 to 1.5 at room temperature, and 0.4 to 0.9 at 100 K.", "cautions": ["Some of these results are doubtful; see the notes after them."], "at_300_k_w_per_m_k": 1.07, "along_x_y_and_z_at_300_k_w_per_m_k": [1.04, 1.11, 1.05], "by_temperature_w_per_m_k": {"100 K": 0.384, "150 K": 0.619, "200 K": 0.808, "250 K": 0.955, "300 K": 1.07, "400 K": 1.22, "500 K": 1.32, "600 K": 1.38}, "notes_on_the_results": {"cautions": ["In this cell, halving or doubling the Gaussian changes the value at 100 K by 20%."]}}, "run_times": ["r²SCAN+rVV10 relaxation, perturbation theory and Allen–Feldman sums in our DFT code (118 atoms): 458 s on 16 vCPUs (AMD EPYC)."]}